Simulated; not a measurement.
{"property": "formation energy and charge levels of a defect in a 2D semiconductor or insulator", "host": "monolayer SnSe₂ (1T)", "formula": "SnSe2", "defect": "In on a site of Sn beside an adatom of H", "symbol": "In_Sn–H_ad", "series": ["Atoms on a site of Sn, beside an adatom of H, in monolayer SnSe₂, with what is put in changing", "Monolayers with In on the site of a cation beside H as an adatom, with the host changing"], "method": "Plane-wave PAW DFT in our DFT code, on a free-standing monolayer that repeats only in its plane, with no symmetry and no vibrations. r²SCAN+rVV10 made 124 rough relaxations in a cell of 36 sites at one k-point, from different sites, remade bonds, random moves and net spins, and from the lowest neutral shapes among 120 relaxations in a learned potential. The search had no starts from the learned potential PET-MAD. In 3,051 other cases its starts gave a neutral form over 0.1 eV (4% of a typical gap) below the other first starts' in 1.0%, and such a form of another defect in 2.4%. That test covered only neutral states. r²SCAN+rVV10 relaxed the lowest few at each charge in the main cell of 108 sites at Γ, and HSE06, which has no dispersion here, relaxed the lowest few of those, and each charge's shape at the next. r²SCAN+rVV10 also tried HSE06's lowest. rev-vdW-DF2 relaxed only r²SCAN+rVV10's lowest, or failing that HSE06's. Each of these three functionals has its own lattice, which is held. Forces were brought under 0.025 eV/Å. The charges from −2 to +2 were tried. The screened hybrid is a single point on HSE06's structure. It is r²SCAN with a share of exact exchange that follows the sheet's calculated screening, from 10% at short range to 100% at long range. Spin–orbit coupling is only in the values that name it, which are single points with any moment along the normal. Each listed charge's lowest state in the main cell was tested by our DFT code's search for lower electronic states. A charged cell is corrected to a lone defect by our own form of the dielectric-slab correction (after Komsa and others, Phys. Rev. X 4, 031044), with r²SCAN+rVV10's static polarisabilities and the far atoms' potentials.", "lab_check_and_known_error": "This kind missed its lab check for levels, sites and ionisation energies, and passed it for the type of doping. The levels were measured by tunnelling in Mo and W dichalcogenides on substrates, while these sheets are free, and are themselves uncertain by 0.1 to 0.35 eV. With spin–orbit shifts added, HSE06's one-electron levels missed 21 measured depths by 0.30 eV on average (14% of the gap, against a mark of 10%), mostly by being shallower, and ordered 87% of clearly different pairs rightly. Its charge transition levels missed 12 by 0.29 eV (15%), the screened hybrid's by 0.27 (14%), and both ordered only 55% rightly. HSE06 had the measured type of doping in 24 of 26 cases, and the site, shape or spin in 10 of 14, some of them measured on thicker crystals, and two hosts' ionisation energies missed by 3% on average. Before doubtful measurements were set aside those were 25 of 29, 10 of 15 and, for three hosts, 6%. No formation energy was checked against a measurement. In r²SCAN+rVV10, and mostly in Mo and W dichalcogenides, a cell about twice as large moved formation energies and levels by 0.02 eV on average (under 1% of the mean energy or gap), though a shallow carrier's can move by 0.2. In that functional VASP repeated 49 formation energies to 0.02 eV on average (0.7% of their mean size), and 99 levels to under 0.01 eV (0.3% of the gap). In 59 cases from across this kind, a search with three times the starts found an HSE06 state that was over 0.1 eV lower (4% of a typical gap) at 10 of 195 charges, by up to 0.85 eV, though at none in a Mo or W dichalcogenide.", "definitions": "A defect counts as named while its guests stay near their sites and no other atom leaves its own by most of a bond. Other defects of the same atoms, such as swaps, weren't searched in full. Charge transition levels are thermodynamic, between the lowest shapes and spins found at each charge, and include the weakly screened energy of charging a sheet in vacuum. Of the band gaps, only the screened hybrid's and G₀W₀'s have that energy too, so a level just beyond another method's edge (a negative depth) can be inside a free sheet's gap. The screened hybrid's depths can be a few tenths of an eV too large, as its gap is mostly wider than G₀W₀'s and lacks spin–orbit coupling. A substrate or a dielectric would narrow the gap, and make donors and acceptors shallower. A carrier spreads over the cell if its mean weight on the outer half of the atoms is over 60% of that on all. A charge that is only such a carrier isn't counted, and a method that doesn't hold a charge has no value for its levels. A defect that is positive at mid-gap acts as a donor, and one that is negative as an acceptor, while a neutral one may still be a deep trap. There two charges are given where a level lies within 0.1 eV, and a neutral defect's spread carrier counts as given up. The screening length is 2π times the in-plane polarisability. One-electron levels are Kohn–Sham eigenvalues above that method's valence band, aligned by the far atoms with no charge correction. They're among the ten bands on either side of the last filled one, less those that spread over the cell. Without spin or spin–orbit coupling each holds two electrons. HSE06's solid reservoirs have r²SCAN+rVV10's cells, which are scaled to its own minimum unless they hold layers, chains or molecules. In a limit that is rich in one of the host's elements, the monolayer sets the other's, and no further compound is considered. A method in which the monolayer is unstable against its elements has no such limits. Heights count from the bent sheet, and nearest atoms are in Å from the defect's middle, with z along the normal. Moments are Hirshfeld's. A small v is a vacancy.", "notes": ["At the charge -1, r²SCAN+rVV10 didn't hold a further electron at the defect.", "At the charge -2, r²SCAN+rVV10 didn't hold a further electron at the defect.", "In HSE06 the charge +2 is stable over less than 0.15 eV, which is within the method's error."], "host_values": {"lattice_constants_Å": {"HSE06": [3.823], "r²SCAN+rVV10": [3.815], "rev-vdW-DF2": [3.848]}, "bonds_in_HSE06_Å": {"Sn–Se": [2.7]}, "band_gap_eV": {"HSE06": 1.52, "screened hybrid": 2.36, "r²SCAN+rVV10": 1.1, "rev-vdW-DF2": 0.71, "r²SCAN+rVV10 with spin–orbit coupling": 1.08, "G₀W₀ from r²SCAN, on HSE06's structure": 2.19}, "valence_band_from_the_vacuum_eV": {"HSE06": -6.58, "screened hybrid": -7.05, "r²SCAN+rVV10": -6.34, "rev-vdW-DF2": -6.17, "r²SCAN+rVV10 with spin–orbit coupling": -6.29}, "static_screening_length_in_r²SCAN+rVV10_Å": 57.8, "carriers_trapped_by_the_perfect_sheet": {"about": "In the same cells and methods, the sheet with no defect was searched for a pair of holes or of electrons that traps itself, from joined atoms and broken bonds, and in HSE06 for a single carrier, from a few distortions. A positive depth means that they are lower trapped than in the band, and a negative one that the state is metastable. No barrier to trapping was calculated, and none of this was checked against a measurement.", "states": [{"carriers": "two holes", "structure_in_HSE06": "Of the host's atoms, these have drawn together: Se–Se from 3.82 to 2.39 Å. Of the host's atoms, these have drawn apart: Se–Sn from 2.70 to 3.85 Å (×2). The sheet bends by 0.2 Å across the cell.", "transition": "(+2/0)", "above_the_valence_band_eV": {"HSE06": -0.08, "screened hybrid": 0.24, "r²SCAN+rVV10": -0.44}}]}, "formation_energy_eV_per_formula_unit": {"HSE06": -1.22, "r²SCAN+rVV10": -1.11, "rev-vdW-DF2": -0.81}}, "formation_energy_when_neutral_eV": {"from solid In (I4/mmm), H₂ gas and α-Sn": {"HSE06": -0.1, "r²SCAN+rVV10": -0.07, "rev-vdW-DF2": 0.09}, "on the two limits": "They are lower bounds, since a guest's own compounds with the host's elements may form first, which can raise them by several eV.", "Sn-rich, with In from solid In (I4/mmm) and H from H₂ gas": {"HSE06": -0.1, "r²SCAN+rVV10": -0.07, "rev-vdW-DF2": 0.09}, "Se-rich, with In from solid In (I4/mmm) and H from H₂ gas": {"HSE06": -1.32, "r²SCAN+rVV10": -1.19, "rev-vdW-DF2": -0.72}}, "energy_to_part_it_into_its_two_neutral_defects_eV": {"HSE06": 1.52, "r²SCAN+rVV10": 1.21, "rev-vdW-DF2": 0.83}, "charge_with_the_Fermi_level_at_mid_gap": {"HSE06": "0", "screened hybrid": "0", "r²SCAN+rVV10": "0", "rev-vdW-DF2": "0"}, "charges_stable_within_the_gap": {"HSE06": [2, 0], "screened hybrid": [2, 0]}, "charge_transition_levels": [{"transition": "(+2/+1)", "caution": "Some of these results are doubtful; see the notes after them.", "from_the_vacuum_eV": {"HSE06": -6.19, "screened hybrid": -6.41}, "above_the_valence_band_eV": {"HSE06": 0.39, "screened hybrid": 0.64}, "below_the_conduction_band_eV": {"HSE06": 1.13, "screened hybrid": 1.72}, "notes_on_the_results": {"caution": ["The defect overlaps its images, so this value depends on the cell's size. In HSE06 the charge +1 is never the lowest (negative U)."]}}, {"transition": "(+1/0)", "caution": "Some of these results are doubtful; see the notes after them.", "from_the_vacuum_eV": {"HSE06": -6.7, "screened hybrid": -6.79}, "above_the_valence_band_eV": {"HSE06": -0.12, "screened hybrid": 0.26}, "below_the_conduction_band_eV": {"HSE06": 1.64, "screened hybrid": 2.1}, "notes_on_the_results": {"caution": ["The defect overlaps its images, so this value depends on the cell's size. In HSE06 and the screened hybrid the perfect sheet's own level for trapped holes is deeper than this one or within 0.2 eV of it, so in this step the defect holds them little better, if at all. In HSE06 the charge +1 is never the lowest (negative U)."]}}, {"transition": "(+2/0)", "from_the_vacuum_eV": {"HSE06": -6.44, "screened hybrid": -6.6, "r²SCAN+rVV10": -6.59, "rev-vdW-DF2": -6.43, "r²SCAN+rVV10 with spin–orbit coupling": -6.58}, "above_the_valence_band_eV": {"HSE06": 0.13, "screened hybrid": 0.45, "r²SCAN+rVV10": -0.25, "rev-vdW-DF2": -0.26, "r²SCAN+rVV10 with spin–orbit coupling": -0.29}, "below_the_conduction_band_eV": {"HSE06": 1.39, "screened hybrid": 1.91, "r²SCAN+rVV10": 1.36, "rev-vdW-DF2": 0.97, "r²SCAN+rVV10 with spin–orbit coupling": 1.36}}], "agreement_of_the_methods": "HSE06, r²SCAN+rVV10 and rev-vdW-DF2 all put the formation energy from the elements within 0.15 eV of zero. HSE06, screened hybrid, r²SCAN+rVV10 and rev-vdW-DF2 agree on its charge at mid-gap. From the vacuum, the 2 functionals' (+2/+1) levels span 0.22 eV, or 14% of HSE06's gap. From the vacuum, the 2 functionals' (+1/0) levels span 0.09 eV, or 6% of HSE06's gap. From the vacuum, the 4 functionals' (+2/0) levels span 0.17 eV, or 11% of HSE06's gap.", "states": [{"charge": 2, "method": "HSE06", "net_spin_μB": 0, "structure": "One Se lies 0.24 Å beyond the sheet's outer plane of atoms, bridging two atoms, with 1 Se at 2.32 Å and 1 In at 2.58 Å. One In lies 0.72 Å along the normal and 0.17 Å sideways from a site of Sn, with 4 Se at 2.56 (×2) and 2.58 (×2) Å. From it, that site's other neighbours are 2 Se at 3.50 and 3.75 Å. One H lies 0.81 Å beyond the sheet's outer plane of atoms, leaning from its nearest atom, with 1 Se at 1.48 Å. A site of Se is empty, and around it Sn–Sn is 4.38 Å, against 3.82 Å in the perfect sheet. The two sites are 2.70 Å apart. The sheet bends by 0.2 Å across the cell. The In and the H are 5.13 Å apart.", "Bader_charges_e": ["Se -0.34", "In +1.12", "H -0.05"], "one_electron_levels_in_the_gap_eV": {"HSE06": [], "r²SCAN+rVV10 with spin–orbit coupling": []}, "charge_correction_eV": 2.24, "nearest_atoms": ["Se 1.27 0.31 1.77", "In 0.76 -0.11 -0.73", "H -2.71 -2.16 2.45", "Se -1.52 -1.48 1.91", "Se 2.95 -1.30 1.73", "Se 0.63 -2.57 -1.45", "Se -1.44 0.88 -1.60", "Se 2.85 0.91 -1.84", "Se -5.18 -1.35 1.63", "Se -3.22 -4.75 1.66", "Sn -3.27 -0.28 0.11", "Sn -1.29 -3.64 0.18", "Sn -1.51 3.18 -0.27", "Sn 2.87 3.14 -0.37", "Sn -5.11 -3.60 0.07", "Se 4.52 2.03 1.37", "Se 2.60 5.12 1.41", "Se -1.22 5.16 1.46", "Se 0.66 4.01 -1.58", "Se -3.09 2.01 1.52", "Sn 2.60 -3.60 0.06", "Se -3.13 -2.47 -1.42", "Sn 4.66 -0.25 -0.11"], "next_states_found": [{"higher_by_eV": {"HSE06": 0.03}, "net_spin_μB": 0, "structure": "One Se lies 0.25 Å beyond the sheet's outer plane of atoms, bridging two atoms, with 1 Se at 2.33 Å and 1 In at 2.60 Å. One In lies 0.73 Å along the normal and 0.19 Å sideways from a site of Sn, with 4 Se at 2.56 (×3) and 2.60 Å. From it, that site's other neighbours are 2 Se at 3.52 and 4.01 Å. One H lies 1.85 Å along the normal and 1.29 Å sideways from a site of Sn, with 1 Se at 1.50 Å. A site of Se is empty, and around it Sn–Sn is 4.40 Å, against 3.82 Å in the perfect sheet. The two sites are 2.70 Å apart. The sheet bends by 0.2 Å across the cell. The In and the H are 3.01 Å apart."}]}, {"charge": 1, "method": "HSE06", "net_spin_μB": 1, "structure": "One In lies 0.44 Å along the normal and 0.27 Å sideways from a site of Sn, with 5 Se at 2.60, 2.66 (×2) and 2.75 (×2) Å. From it, that site's other neighbours are 1 Se at 3.44 Å. One H lies 1.04 Å beyond the sheet's outer plane of atoms, leaning from its nearest atom, with 1 Se at 1.47 Å. The sheet bends by 0.2 Å across the cell. The In and the H are 4.91 Å apart.", "largest_moments_μB": ["Se 0.18", "Se 0.18", "Se 0.08", "Se 0.08"], "Bader_charges_e": ["In +1.16", "H -0.03"], "one_electron_levels_in_the_gap_eV": {"HSE06": ["0.24: down, empty, 92% on Se, 6% on Sn"]}, "charge_correction_eV": 0.55, "nearest_atoms": ["In 1.63 0.94 -0.49", "H -1.63 -0.94 2.67", "Se -0.59 -0.35 1.80", "Se 3.30 -0.20 1.38", "Se 1.48 2.95 1.38", "Se 3.52 2.03 -1.89", "Se -0.64 1.85 -1.54", "Se 1.29 -1.49 -1.55", "Se -4.40 -0.30 1.66", "Se -2.46 -3.66 1.66", "Sn -2.50 0.81 0.11", "Sn -0.55 -2.57 0.12", "Sn 3.36 4.15 -0.20", "Sn 5.27 0.83 -0.20", "Sn -0.51 4.10 -0.04", "Sn 3.30 -2.49 -0.04", "Sn -4.38 -2.53 0.10", "Se -2.41 3.03 1.60", "Se 1.42 -3.60 1.60", "Se -2.44 -1.41 -1.42"], "next_states_found": [{"higher_by_eV": {"HSE06": 0.04}, "net_spin_μB": 1, "structure": "One In lies 0.46 Å along the normal and 0.25 Å sideways from a site of Sn, with 5 Se at 2.60, 2.66 (×2) and 2.76 (×2) Å. From it, that site's other neighbours are 1 Se at 3.78 Å. One H lies 1.85 Å along the normal and 1.12 Å sideways from a site of Sn, with 1 Se at 1.47 Å. The sheet bends by 0.2 Å across the cell. The In and the H are 2.75 Å apart."}, {"higher_by_eV": {"HSE06": 0.26}, "net_spin_μB": 1, "structure": "One Se lies 0.21 Å beyond the sheet's outer plane of atoms, bridging two atoms, with 1 Se at 2.33 Å and 1 In at 2.58 Å. One In lies 0.77 Å along the normal and 0.17 Å sideways from a site of Sn, with 4 Se at 2.57 (×3) and 2.58 Å. From it, that site's other neighbours are 2 Se at 3.52 and 3.78 Å. One H lies 0.80 Å beyond the sheet's outer plane of atoms, leaning from its nearest atom, with 1 Se at 1.48 Å. A site of Se is empty, and around it Sn–Sn is 4.37 Å, against 3.82 Å in the perfect sheet. The two sites are 2.71 Å apart. The sheet bends by 0.2 Å across the cell. The In and the H are 5.17 Å apart."}]}, {"charge": 0, "method": "HSE06", "net_spin_μB": 0, "structure": "One In lies 0.36 Å along the normal and 0.26 Å sideways from a site of Sn, with 5 Se at 2.60, 2.69 (×2) and 2.74 (×2) Å. From it, that site's other neighbours are 1 Se at 3.38 Å. One H lies 1.00 Å beyond the sheet's outer plane of atoms, leaning from its nearest atom, with 1 Se at 1.47 Å. The In and the H are 4.84 Å apart.", "Bader_charges_e": ["In +1.20", "H -0.04"], "one_electron_levels_in_the_gap_eV": {"HSE06": [], "r²SCAN+rVV10 with spin–orbit coupling": ["0.05 (×2): filled"]}, "nearest_atoms": ["In 1.65 0.95 -0.38", "H -1.65 -0.95 2.60", "Se -0.59 -0.34 1.79", "Se 3.55 2.05 -1.79", "Se 1.46 2.99 1.44", "Se 3.33 -0.23 1.44", "Se 1.34 -1.45 -1.53", "Se -0.59 1.88 -1.53", "Se -4.36 -0.28 1.60", "Se -2.42 -3.64 1.61", "Sn -0.50 -2.55 0.06", "Sn -2.45 0.84 0.06", "Sn 3.36 4.15 -0.09", "Sn 5.28 0.83 -0.09", "Sn -0.47 4.12 -0.01", "Sn 3.33 -2.47 -0.01", "Sn -4.33 -2.50 0.05", "Se -2.40 -1.39 -1.46", "Se -2.40 3.04 1.59", "Se 1.43 -3.60 1.59"], "next_states_found": [{"higher_by_eV": {"HSE06": 0.03}, "net_spin_μB": 0, "structure": "One In lies 0.40 Å along the normal and 0.24 Å sideways from a site of Sn, with 5 Se at 2.61, 2.67 (×2) and 2.76 (×2) Å. From it, that site's other neighbours are 1 Se at 3.69 Å. One H lies 1.86 Å along the normal and 1.13 Å sideways from a site of Sn, with 1 Se at 1.48 Å. The In and the H are 2.68 Å apart."}]}], "lowest_neutral_shapes_of_the_search": [{"method": "r²SCAN+rVV10, roughly, in the small cell", "above_the_lowest_eV": 0.0, "net_spin_μB": 0, "structure": "One In lies 0.34 Å along the normal and 0.25 Å sideways from a site of Sn, with 5 Se at 2.61, 2.69 (×2), 2.73 and 2.76 Å. From it, that site's other neighbours are 1 Se at 3.30 Å. One H lies 1.00 Å beyond the sheet's outer plane of atoms, leaning from its nearest atom, with 1 Se at 1.47 Å. The In and the H are 4.76 Å apart."}, {"method": "r²SCAN+rVV10, roughly, in the small cell", "above_the_lowest_eV": 0.0, "net_spin_μB": 0, "structure": "One In lies 0.38 Å along the normal and 0.24 Å sideways from a site of Sn, with 5 Se at 2.61, 2.68 (×2) and 2.76 (×2) Å. From it, that site's other neighbours are 1 Se at 3.65 Å. One H lies 1.83 Å along the normal and 1.10 Å sideways from a site of Sn, with 1 Se at 1.48 Å. The In and the H are 2.60 Å apart."}, {"method": "r²SCAN+rVV10, roughly, in the small cell", "above_the_lowest_eV": 0.11, "net_spin_μB": 0, "structure": "One In lies 0.12 Å along the normal and 0.06 Å sideways from a site of Sn, with 6 Se at 2.72 (×2), 2.75 (×2), 2.77 and 2.82 Å. One H lies 1.05 Å beyond the sheet's outer plane of atoms, leaning from its nearest atom, with 1 Se at 1.47 Å. Of the host's atoms, these have drawn apart: Se–Sn from 2.71 to 3.38 Å. The In and the H are 3.24 Å apart."}, {"method": "r²SCAN+rVV10, roughly, in the small cell", "above_the_lowest_eV": 0.23, "net_spin_μB": 0, "structure": "One In lies on a site of Sn, with 6 Se at 2.74 (×2), 2.76 (×3) and 2.79 Å. One H lies 0.38 Å beyond the sheet's outer plane of atoms, leaning from its nearest atom, with 1 Se at 1.48 Å. Of the host's atoms, these have drawn apart: Se–Sn from 2.71 to 3.68 Å. The In and the H are 4.32 Å apart."}], "run_times": ["r²SCAN+rVV10 single point in our DFT code (36 atoms): 18 s on 4 vCPUs (AMD EPYC).", "r²SCAN+rVV10 rough relaxations of the search, up to eight in turn, in our DFT code, 19 runs (37 atoms): 82 to 1,372 s each on 4 vCPUs (AMD EPYC 9755).", "relaxations with a learned potential, and not DFT (37 atoms): 12 s on one shared H100.", "r²SCAN+rVV10 single point in our DFT code, 4 runs (108 to 109 atoms): 64 to 169 s each on 16 vCPUs (AMD EPYC, AMD EPYC 9755).", "r²SCAN+rVV10 relaxation in our DFT code, 17 runs (109 atoms): 260 to 1,420 s each on 16 vCPUs (AMD EPYC 9755).", "HSE06 single point in our DFT code (108 atoms): 17 s on one H200.", "HSE06 relaxation in our DFT code, 10 runs (109 atoms): 17 to 32 s each on one H100.", "HSE06 search for a lower electronic state in our DFT code, 6 runs (109 atoms): 53 to 70 s each on one H100.", "r²SCAN+rVV10 search for a lower electronic state in our DFT code, 3 runs (109 atoms): 433 to 509 s each on 16 vCPUs (AMD EPYC 9755).", "screened hybrid single point in our DFT code (108 atoms): 58 s on one H200.", "screened hybrid single point with a search for a lower electronic state in our DFT code, 3 runs (109 atoms): 67 to 180 s each on one H100.", "rev-vdW-DF2 single point in our DFT code (108 atoms): 41 s on 16 vCPUs (AMD EPYC).", "rev-vdW-DF2 relaxation with a search for a lower electronic state in our DFT code, 3 runs (109 atoms): 313 to 730 s each on 16 vCPUs (AMD EPYC 9755).", "r²SCAN+rVV10 spin–orbit single point in our DFT code (108 atoms): 20 s on one H200.", "r²SCAN+rVV10 spin–orbit single point with a search for a lower electronic state in our DFT code, 2 runs (109 atoms): 17 to 18 s each on one H100.", "r²SCAN+rVV10 search for a lower electronic state in our DFT code, in which at least one calculation stopped for want of memory (109 atoms): 468 s on 16 vCPUs (AMD EPYC 9755).", "r²SCAN+rVV10 search for a lower electronic state in our DFT code (109 atoms): 16 s on one H100."]}